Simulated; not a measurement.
{"formula": "LaPd8P2", "space_group": "C2/m", "property": "electric field gradients and quadrupole couplings", "method": {"name": "r²SCAN", "program": "dft", "known_error": "In our tests on 74 crystals, 83 quadrupole couplings of various elements lay typically 10% from the measured ones, and within 25% four times in five, though small ones can be far off."}, "notes": ["The gradients are for atoms at rest. Vzz is the tensor's principal value of largest size. A coupling is the size of eQVzz/h, for the isotope's tabulated quadrupole moment Q (Stone, IAEA, INDC(NDS)-0833, 2021). A site's number counts its element's sites in the structure's order."], "caution": "Some of these results are doubtful; see the notes after them.", "structure": {"cell": {"a": 11.889, "b": 4.09, "c": 9.321, "beta": 127.86}, "sites": [["La", "2a", 0, 0, 0], ["Pd", "4i", 0.0286, 0, 0.3733], ["Pd", "4i", 0.2616, 0, 0.9046], ["Pd", "4i", 0.321, 0, 0.6496], ["Pd", "4i", 0.34, 0, 0.3589], ["P", "4i", 0.4375, 0, 0.2118]], "relaxed_in": "r²SCAN", "starting_structure": "a guess, made by putting other elements into a known structure and scaling its cell"}, "values": {"sites": {"La": {"Vzz_1e21_V_per_m2": -3.11, "asymmetry": 0.44, "Vzz_axis": "at 69° to its shortest bond (to Pd)", "isotope": "139La", "quadrupole_coupling_size_MHz": 15.5, "highest_NQR_line_MHz": 3.25}, "Pd1": {"Vzz_1e21_V_per_m2": null}, "Pd2": {"Vzz_1e21_V_per_m2": null}, "Pd3": {"Vzz_1e21_V_per_m2": null}, "Pd4": {"Vzz_1e21_V_per_m2": null}, "P": {"Vzz_1e21_V_per_m2": -2.62, "asymmetry": 0.89}}}, "ground_state": {"method": "r²SCAN", "program": "dft", "energy_above_hull_meV_per_atom": 0, "magnetic_order": "none"}, "notes_on_the_results": {"notes": ["In 10²¹ V/m², Vzz comes out as −3.05 (asymmetry 0.19) at Pd1, −4.54 (asymmetry 0.25) at Pd2, +4.38 (asymmetry 0.66) at Pd3 and +4.04 (asymmetry 0.80) at Pd4. That isn't given as a value, since it's what is left of large parts that cancel, on which our codes have disagreed.", "At P, a coarser mesh of k-points may change the gradient by up to a quarter, or by 0.04 × 10²¹ V/m² where it is small.", "Where the asymmetry is near 1, Vzz's sign and axis say little."]}, "run_times": {"this_property": ["r²SCAN single point with electric field gradients, 2 runs (11 atoms): 16 s (540 k-points) and 28 s (1,120 k-points) on 16 vCPUs."]}}